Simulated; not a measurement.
{"series": "On MgCl₂(10-14), one Mg atom takes one hfac after another", "what_changes": "their number", "about": "These values are gathered from the members' own records, and the series may have further members that aren't given here. A pair of members is compared in the methods that have both. The methods disagree on it if two put it in opposite orders, each by more than any stated margin, and it's otherwise too close to tell if one is within that margin. Signs are counted likewise. A percentage is null where the mean size is within the margin. Agreement between methods doesn't show that they're right.", "quantities": [{"quantity": "the energy to take up the last ligand from its acid, in eV", "methods_and_checks": ["A model of a step in thermal atomic layer etching. Materials and reagents are varied systematically, so this pair needn't be a known or workable etch. Each value is the energy of its equation's right side less the left, so a large positive one is a very unfavourable step. What isn't in square brackets is a gas. Each gas is the one written molecule, though some would condense or form dimers, as those of Al and Ga do strongly. Plane-wave PAW DFT, with no zero-point terms. Learned potentials proposed the structures, r²SCAN+rVV10 converged them, and any other method is a single point on those. RPBE has no dispersion term, so can put a state that dispersion binds, as it does a large adsorbed molecule, far too high. This sort missed our check against the temperatures at which chlorosilanes and TiCl₄ begin to etch fluoride powders, which tests only an order. Over 17 cases, the energy of an atom's whole removal from one flat face in r²SCAN+rVV10 put 28 of 38 like pairs (74%) in the measured order, where the mark was 75% and chance gives 50%. Those cases rest on seven slabs, and no other ligand or sort of surface was tested. With two or more ligands on the atom, one search alone can miss a far lower form. "], "members": [{"member": "1", "note": "[surface] + Hhfac → [Mg with 1 hfac] + HCl. hfac is hexafluoroacetylacetonate.", "r²SCAN+rVV10": 0.01, "HSE06-D3(BJ)": 0.16, "rev-vdW-DF2": 0.08, "RPBE": 0.55, "ωB97M-V": -0.02}, {"member": "2", "note": "[Mg with 1 hfac] + Hhfac → [Mg with 2 hfac] + HCl. hfac is hexafluoroacetylacetonate.", "r²SCAN+rVV10": -0.41, "HSE06-D3(BJ)": -0.18, "rev-vdW-DF2": -0.29, "RPBE": 0.47, "ωB97M-V": -0.39}], "agreement": {"margin": 0.03, "all methods but RPBE": {"on_each_member's_sign": {"agree": 1, "disagree": 0, "too_close_to_tell": 1}, "on_each_pair's_order": {"agree": 1, "disagree": 0}}, "all methods": {"on_each_member's_sign": {"agree": 0, "disagree": 1, "too_close_to_tell": 1}, "on_each_pair's_order": {"agree": 1, "disagree": 0}}, "HSE06-D3(BJ) against r²SCAN+rVV10": {"on_each_member's_sign": {"agree": 1, "disagree": 0, "too_close_to_tell": 1}, "on_each_pair's_order": {"agree": 1, "disagree": 0}, "mean_difference": 0.19, "mean_absolute_difference_as_percent_of_the_mean_size": 90.5, "mean_absolute_difference_in_changes_between_members_as_percent_of_their_mean_size": 19.0}, "rev-vdW-DF2 against r²SCAN+rVV10": {"on_each_member's_sign": {"agree": 1, "disagree": 0, "too_close_to_tell": 1}, "on_each_pair's_order": {"agree": 1, "disagree": 0}, "mean_difference": 0.095, "mean_absolute_difference_as_percent_of_the_mean_size": 45.2, "mean_absolute_difference_in_changes_between_members_as_percent_of_their_mean_size": 11.9}, "ωB97M-V against r²SCAN+rVV10": {"on_each_member's_sign": {"agree": 1, "disagree": 0, "too_close_to_tell": 1}, "on_each_pair's_order": {"agree": 1, "disagree": 0}, "mean_difference": -0.005, "mean_absolute_difference_as_percent_of_the_mean_size": 11.9, "mean_absolute_difference_in_changes_between_members_as_percent_of_their_mean_size": 11.9}, "RPBE against r²SCAN+rVV10": {"on_each_member's_sign": {"agree": 0, "disagree": 1, "too_close_to_tell": 1}, "on_each_pair's_order": {"agree": 1, "disagree": 0}, "mean_difference": 0.71, "mean_absolute_difference_as_percent_of_the_mean_size": 338.1, "mean_absolute_difference_in_changes_between_members_as_percent_of_their_mean_size": 81.0}}}, {"quantity": "the energy for the atom to leave with its ligands, in eV", "methods_and_checks": ["A model of a step in thermal atomic layer etching. Materials and reagents are varied systematically, so this pair needn't be a known or workable etch. Each value is the energy of its equation's right side less the left, so a large positive one is a very unfavourable step. What isn't in square brackets is a gas. Each gas is the one written molecule, though some would condense or form dimers, as those of Al and Ga do strongly. Plane-wave PAW DFT, with no zero-point terms. Learned potentials proposed the structures, r²SCAN+rVV10 converged them, and any other method is a single point on those. RPBE has no dispersion term, so can put a state that dispersion binds, as it does a large adsorbed molecule, far too high. This sort missed our check against the temperatures at which chlorosilanes and TiCl₄ begin to etch fluoride powders, which tests only an order. Over 17 cases, the energy of an atom's whole removal from one flat face in r²SCAN+rVV10 put 28 of 38 like pairs (74%) in the measured order, where the mark was 75% and chance gives 50%. Those cases rest on seven slabs, and no other ligand or sort of surface was tested. With two or more ligands on the atom, one search alone can miss a far lower form. "], "members": [{"member": "1", "note": "[Mg with 1 hfac] → [vacancy] + MgCl(hfac).", "r²SCAN+rVV10": 2.67, "HSE06-D3(BJ)": 2.66, "rev-vdW-DF2": 2.34, "RPBE": 0.89, "ωB97M-V": 2.72}, {"member": "2", "note": "[Mg with 2 hfac] → [vacancy] + Mg(hfac)₂.", "r²SCAN+rVV10": 2.31, "HSE06-D3(BJ)": 2.12, "rev-vdW-DF2": 1.91, "RPBE": -0.19, "ωB97M-V": 2.35}], "agreement": {"margin": 0.03, "all methods but RPBE": {"on_each_member's_sign": {"agree": 2, "disagree": 0}, "on_each_pair's_order": {"agree": 1, "disagree": 0}}, "all methods": {"on_each_member's_sign": {"agree": 1, "disagree": 1}, "on_each_pair's_order": {"agree": 1, "disagree": 0}}, "HSE06-D3(BJ) against r²SCAN+rVV10": {"on_each_member's_sign": {"agree": 2, "disagree": 0}, "on_each_pair's_order": {"agree": 1, "disagree": 0}, "mean_difference": -0.1, "mean_absolute_difference_as_percent_of_the_mean_size": 4.0, "mean_absolute_difference_in_changes_between_members_as_percent_of_their_mean_size": 50.0}, "rev-vdW-DF2 against r²SCAN+rVV10": {"on_each_member's_sign": {"agree": 2, "disagree": 0}, "on_each_pair's_order": {"agree": 1, "disagree": 0}, "mean_difference": -0.365, "mean_absolute_difference_as_percent_of_the_mean_size": 14.7, "mean_absolute_difference_in_changes_between_members_as_percent_of_their_mean_size": 19.4}, "ωB97M-V against r²SCAN+rVV10": {"on_each_member's_sign": {"agree": 2, "disagree": 0}, "on_each_pair's_order": {"agree": 1, "disagree": 0}, "mean_difference": 0.045, "mean_absolute_difference_as_percent_of_the_mean_size": 1.8, "mean_absolute_difference_in_changes_between_members_as_percent_of_their_mean_size": 2.8}, "RPBE against r²SCAN+rVV10": {"on_each_member's_sign": {"agree": 1, "disagree": 1}, "on_each_pair's_order": {"agree": 1, "disagree": 0}, "mean_difference": -2.14, "mean_absolute_difference_as_percent_of_the_mean_size": 85.9, "mean_absolute_difference_in_changes_between_members_as_percent_of_their_mean_size": 200.0}}}, {"quantity": "the energy of the whole removal from this site, in eV", "methods_and_checks": ["A model of a step in thermal atomic layer etching. Materials and reagents are varied systematically, so this pair needn't be a known or workable etch. Each value is the energy of its equation's right side less the left, so a large positive one is a very unfavourable step. What isn't in square brackets is a gas. Each gas is the one written molecule, though some would condense or form dimers, as those of Al and Ga do strongly. Plane-wave PAW DFT, with no zero-point terms. Learned potentials proposed the structures, r²SCAN+rVV10 converged them, and any other method is a single point on those. RPBE has no dispersion term, so can put a state that dispersion binds, as it does a large adsorbed molecule, far too high. This sort missed our check against the temperatures at which chlorosilanes and TiCl₄ begin to etch fluoride powders, which tests only an order. Over 17 cases, the energy of an atom's whole removal from one flat face in r²SCAN+rVV10 put 28 of 38 like pairs (74%) in the measured order, where the mark was 75% and chance gives 50%. Those cases rest on seven slabs, and no other ligand or sort of surface was tested. With two or more ligands on the atom, one search alone can miss a far lower form. "], "members": [{"member": "1", "note": "[surface] + Hhfac → [vacancy] + MgCl(hfac) + HCl.", "r²SCAN+rVV10": 2.68, "HSE06-D3(BJ)": 2.82, "rev-vdW-DF2": 2.42, "RPBE": 1.44, "ωB97M-V": 2.69}, {"member": "2", "note": "[surface] + 2 Hhfac → [vacancy] + Mg(hfac)₂ + 2 HCl.", "r²SCAN+rVV10": 1.91, "HSE06-D3(BJ)": 2.09, "rev-vdW-DF2": 1.7, "RPBE": 0.84, "ωB97M-V": 1.93}], "agreement": {"margin": 0.03, "all methods but RPBE": {"on_each_member's_sign": {"agree": 2, "disagree": 0}, "on_each_pair's_order": {"agree": 1, "disagree": 0}}, "all methods": {"on_each_member's_sign": {"agree": 2, "disagree": 0}, "on_each_pair's_order": {"agree": 1, "disagree": 0}}, "HSE06-D3(BJ) against r²SCAN+rVV10": {"on_each_member's_sign": {"agree": 2, "disagree": 0}, "on_each_pair's_order": {"agree": 1, "disagree": 0}, "mean_difference": 0.16, "mean_absolute_difference_as_percent_of_the_mean_size": 7.0, "mean_absolute_difference_in_changes_between_members_as_percent_of_their_mean_size": 5.2}, "rev-vdW-DF2 against r²SCAN+rVV10": {"on_each_member's_sign": {"agree": 2, "disagree": 0}, "on_each_pair's_order": {"agree": 1, "disagree": 0}, "mean_difference": -0.235, "mean_absolute_difference_as_percent_of_the_mean_size": 10.2, "mean_absolute_difference_in_changes_between_members_as_percent_of_their_mean_size": 6.5}, "ωB97M-V against r²SCAN+rVV10": {"on_each_member's_sign": {"agree": 2, "disagree": 0}, "on_each_pair's_order": {"agree": 1, "disagree": 0}, "mean_difference": 0.015, "mean_absolute_difference_as_percent_of_the_mean_size": 0.7, "mean_absolute_difference_in_changes_between_members_as_percent_of_their_mean_size": 1.3}, "RPBE against r²SCAN+rVV10": {"on_each_member's_sign": {"agree": 2, "disagree": 0}, "on_each_pair's_order": {"agree": 1, "disagree": 0}, "mean_difference": -1.16, "mean_absolute_difference_as_percent_of_the_mean_size": 50.3, "mean_absolute_difference_in_changes_between_members_as_percent_of_their_mean_size": 22.1}}}, {"quantity": "the energy of the whole removal from the bulk crystal, in eV", "methods_and_checks": ["A model of a step in thermal atomic layer etching. Materials and reagents are varied systematically, so this pair needn't be a known or workable etch. Each value is the energy of its equation's right side less the left, so a large positive one is a very unfavourable step. What isn't in square brackets is a gas. Each gas is the one written molecule, though some would condense or form dimers, as those of Al and Ga do strongly. Plane-wave PAW DFT, with no zero-point terms. Learned potentials proposed the structures, r²SCAN+rVV10 converged them, and any other method is a single point on those. RPBE has no dispersion term, so can put a state that dispersion binds, as it does a large adsorbed molecule, far too high. This sort missed our check against the temperatures at which chlorosilanes and TiCl₄ begin to etch fluoride powders, which tests only an order. Over 17 cases, the energy of an atom's whole removal from one flat face in r²SCAN+rVV10 put 28 of 38 like pairs (74%) in the measured order, where the mark was 75% and chance gives 50%. Those cases rest on seven slabs, and no other ligand or sort of surface was tested. With two or more ligands on the atom, one search alone can miss a far lower form. "], "members": [{"member": "1", "note": "[Mg's share of the crystal] + Hhfac → MgCl(hfac) + HCl.", "r²SCAN+rVV10": 2.0, "HSE06-D3(BJ)": 2.12, "rev-vdW-DF2": 1.77, "RPBE": 0.98, "ωB97M-V": 2.0}, {"member": "2", "note": "[Mg's share of the crystal] + 2 Hhfac → Mg(hfac)₂ + 2 HCl.", "r²SCAN+rVV10": 1.23, "HSE06-D3(BJ)": 1.4, "rev-vdW-DF2": 1.05, "RPBE": 0.38, "ωB97M-V": 1.24}], "agreement": {"margin": 0.03, "all methods but RPBE": {"on_each_member's_sign": {"agree": 2, "disagree": 0}, "on_each_pair's_order": {"agree": 1, "disagree": 0}}, "all methods": {"on_each_member's_sign": {"agree": 2, "disagree": 0}, "on_each_pair's_order": {"agree": 1, "disagree": 0}}, "HSE06-D3(BJ) against r²SCAN+rVV10": {"on_each_member's_sign": {"agree": 2, "disagree": 0}, "on_each_pair's_order": {"agree": 1, "disagree": 0}, "mean_difference": 0.145, "mean_absolute_difference_as_percent_of_the_mean_size": 9.0, "mean_absolute_difference_in_changes_between_members_as_percent_of_their_mean_size": 6.5}, "rev-vdW-DF2 against r²SCAN+rVV10": {"on_each_member's_sign": {"agree": 2, "disagree": 0}, "on_each_pair's_order": {"agree": 1, "disagree": 0}, "mean_difference": -0.205, "mean_absolute_difference_as_percent_of_the_mean_size": 12.7, "mean_absolute_difference_in_changes_between_members_as_percent_of_their_mean_size": 6.5}, "ωB97M-V against r²SCAN+rVV10": {"on_each_member's_sign": {"agree": 2, "disagree": 0}, "on_each_pair's_order": {"agree": 1, "disagree": 0}, "mean_difference": 0.005, "mean_absolute_difference_as_percent_of_the_mean_size": 0.3, "mean_absolute_difference_in_changes_between_members_as_percent_of_their_mean_size": 1.3}, "RPBE against r²SCAN+rVV10": {"on_each_member's_sign": {"agree": 2, "disagree": 0}, "on_each_pair's_order": {"agree": 1, "disagree": 0}, "mean_difference": -0.935, "mean_absolute_difference_as_percent_of_the_mean_size": 57.9, "mean_absolute_difference_in_changes_between_members_as_percent_of_their_mean_size": 22.1}}}]}